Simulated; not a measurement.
{"step": "Ru(CH3C(CH)C(CH2)CH3)(CO)3* → Ru(CO)3* + CH3C(CH)C(CH2)CH3*", "face": "Ru(10-15)", "about": "Part of a network of reactions for the thermal atomic layer deposition of Ru on itself. The slab was cut from the crystal at rev-vdW-DF2's lattice (a = 2.711, c = 4.276 Å), and is 7.2 Å thick, with its lowest 50% of atoms held. It has narrow (0001) terraces, between steps of both close-packed sorts. In rev-vdW-DF2's tests of this slab with Cl, CO and an adatom, a finer k-mesh than the energies' moved an energy of adsorption by up to 0.01 eV (0.6%), a wider cell (where the site was the same) by 0.01 eV (0.6%), and more held layers by 0.13 eV (7.0%), where the percentages are of those energies' mean size.", "method": "Plane-wave PAW DFT in our DFT code. rev-vdW-DF2 made the structures and vibrations, from starts that learned potentials proposed, and r²SCAN+rVV10, optB88-vdW and RPBE are single points on those structures. optB88-vdW is close kin to rev-vdW-DF2, so their agreement shows little, and RPBE has no dispersion, so it binds large fragments too weakly. A star marks what is adsorbed. Each fragment is alone in its cell on a clean face, where a film that grows is crowded and rough. Energies are electronic, with no zero-point energy unless they say so. The slab is Ru100, with its lowest 50 atoms held, in a cell of 1.69 nm² by 25 Å, with a dipole correction. Its k-mesh is 2×2 shifted for structures and 2×2 shifted for energies, which are extrapolated from a Gaussian smearing of 0.2 eV. Each energy had a search for lower electronic states. rev-vdW-DF2's also tested for a magnet, and the other methods have spin only where it found one. Wavenumbers are with the slab held still, so by the reduced mass the stretch of a bond to one of its atoms is too low, by up to about half where that atom is much the lighter. Reactants and products are each at their lowest found, and apart, from runs that aren't among those timed here. Atoms count as bonded within 1.22 times the sum of their covalent radii plus 0.1 Å, and hollows of different stacking aren't told apart.", "search": "The learned potential PET-MAD began 32 scans, and refined the lowest, which it also tried at 24 other places. Another learned potential climbed from 32 copies of the lowest tops. DFT tried 3 of the lowest paths, and a lower one may exist. Moves between sites and conformers are taken to be faster than the step. One calculator jumped between all these structures, which is the likely cause of any warning on its trajectory's energy.", "known_errors": ["Against 15 barriers of small molecules on Ru, Rh, Ir and NiAl, derived from measurements (three are those of functionals that match molecular beams, one of them RPBE), the mean absolute error was 0.41 eV (46% of the mean size) in rev-vdW-DF2, 0.50 (55%) in r²SCAN+rVV10, 0.35 (39%) in optB88-vdW and 0.16 (18%) in RPBE. On average rev-vdW-DF2 put the 7 from the gas 0.56 eV (77%) too low, the 5 splittings on the surface 0.29 eV (31%) too low and the 3 recombinations 0.28 eV (22%) too high. In rev-vdW-DF2, 29 differences between them of over 0.2 eV (0.87 on average) were 58% off, and 86% had the right sign. So rev-vdW-DF2 missed our pass mark (0.2 eV and 25%, with differences under 50% off and 85% right in sign). RPBE met it. Trends between faces are barely tested. No measured case had a halogen, a precursor or a large ligand, or was on Mo or a silicide.", "In all 26 whole reactions that were checked against tabulated enthalpies (of metal halides, carbonyls and RuO₄), all four methods put the way from the gaseous precursor to the film too far uphill, by a mean 1.6 to 1.9 eV a molecule (47% to 57% of the mean size). Their spread doesn't show this error, and how it's shared among the steps is unknown.", "A random 162 steps were searched again on PET-MAD alone, about three times as hard and from another seed. In rev-vdW-DF2 its top was over 0.1 eV lower (about 14% of a typical barrier) in 24, and that much higher in 11. Only 10 of the lower ones were converged saddles that lead to the products, and those were at most 0.5 eV lower.", "As a test of the program alone, VASP made r²SCAN+rVV10 single points on the same structures for 1099 steps of smaller fragments without spin. Its barriers differed from our DFT code's by a mean 0.004 eV (0.6% of their mean size), and by at most 0.03."], "outcome": "The top is a saddle that was converged on DFT's forces, with a negative curvature along its mode. DFT relaxations from its two sides gave the structures before and after it. Those could stop at 0.05 eV/Å, so either may be a shelf and no true minimum.", "top_above_the_reactants_eV": {"rev-vdW-DF2": 0.45, "r²SCAN+rVV10": 0.47, "optB88-vdW": 0.45, "RPBE": 0.37, "range": "0.10 eV, 23% of their mean size (0.02 eV without RPBE)"}, "reaction_energy_eV": {"rev-vdW-DF2": -0.06, "r²SCAN+rVV10": -0.18, "optB88-vdW": 0.01, "RPBE": 0.01, "range": "0.19 eV, of values near zero (0.19 eV without RPBE)", "signs": "too near zero to tell"}, "rates": {"about": "By transition-state theory, at kT/h over the highest in free energy of the top and the two sides, with no tunnelling, diffusion or count of equivalent paths. Where two fragments meet, a constant is per site, and is to be multiplied by both coverages. The adsorbate's atoms vibrate harmonically on a rigid slab, with imaginary modes and those under 50 cm⁻¹ raised to that, which understates the entropy of what is loosely bound.", "°C": [200, 300, 400], "forward": {"rev-vdW-DF2_zero_point_change_to_the_top_eV": -0.03, "rev-vdW-DF2_prefactor_over_the_top_at_300_°C_per_s": "4.1e+12", "log10_rate_constant_per_s": {"rev-vdW-DF2": [8.1, 8.9, 9.5], "r²SCAN+rVV10": [7.8, 8.7, 9.3], "optB88-vdW": [8.1, 8.9, 9.5], "RPBE": [8.9, 9.6, 10.1], "range": [1.1, 0.9, 0.8], "range_without_RPBE": [0.3, 0.2, 0.2]}}, "backward": {"rev-vdW-DF2_zero_point_change_to_the_top_eV": 0.05, "rev-vdW-DF2_prefactor_over_the_top_at_300_°C_per_s": "4.4e+12", "log10_rate_constant_per_s": {"rev-vdW-DF2": [6.7, 7.7, 8.5], "r²SCAN+rVV10": [5.2, 6.5, 7.4], "optB88-vdW": [7.4, 8.3, 9.0], "RPBE": [8.3, 9.1, 9.6], "range": [3.1, 2.6, 2.2], "range_without_RPBE": [2.2, 1.8, 1.6]}}}, "in_rev-vdW-DF2": {"apart": {"Ru(CH3C(CH)C(CH2)CH3)(CO)3*": "Ru to 5 Ru; C to 2 Ru (×2); C to 1 Ru (×4); O to 1 Ru", "Ru(CO)3*": "Ru to 5 Ru; C to 1 Ru (×2); O to 1 Ru", "CH3C(CH)C(CH2)CH3*": "C to 3 Ru; H to 1 Ru; C to 1 Ru (×2); C to 2 Ru"}, "along_the_path": {"before": {"eV_against_the_top_on_the_structures_mesh": -0.46, "parting_Ru1–C2_Å": 2.31, "bonded": "Ru to 5 Ru; C to 2 Ru (×2); C to 1 Ru (×4); O to 1 Ru"}, "top": {"eV_against_the_top_on_the_structures_mesh": 0.0, "parting_Ru1–C2_Å": 3.15, "bonded": "Ru to 5 Ru; C to 2 Ru (×2); C to 1 Ru (×4); O to 1 Ru"}, "after": {"eV_against_the_top_on_the_structures_mesh": -0.22, "parting_Ru1–C2_Å": 3.38, "bonded": "Ru to 5 Ru; C to 3 Ru; C to 1 Ru (×4); C to 2 Ru"}}, "at_the_top": {"bonds_to_the_slab_Å": {"Ru1–Ru(s)": [2.74, 2.77, 2.78, 2.81, 2.82], "C2–Ru(s)": [2.06, 2.17], "C4–Ru(s)": [2.32], "C9–Ru(s)": [2.23], "C10–Ru(s)": [2.33, 2.33], "C17–Ru(s)": [2.06], "C21–Ru(s)": [1.99], "O22–Ru(s)": [2.39]}, "own_bonds_Å": {"C2–C4": 1.46, "C4–C5": 1.52, "C4–C9": 1.43, "C9–C10": 1.47, "C9–C13": 1.52, "Ru1–C17": 2.04, "C17–O18": 1.19, "Ru1–C19": 1.88, "C19–O20": 1.16, "Ru1–C21": 1.99, "C21–O22": 1.23}, "bader_charge_e": -1.16, "bader_charges_e": {"Ru1": 0.45, "C2": -0.33, "C4": -0.08, "C5": 0.02, "C9": -0.09, "C10": -0.26, "C13": 0.02, "C17": 0.7, "O18": -1.09, "C19": 0.91, "O20": -1.12, "C21": 0.56, "O22": -1.1}, "work_function_eV": {"clean": 4.87, "with_it": 4.86}, "d_band_centre_of_the_bonded_atoms_when_clean_eV": -1.42, "largest_move_of_a_slab_atom_Å": 0.19, "wavenumbers_cm-1": "51i 32 57 78 83 91 98 107 124 131 140 156 185 200 209 211 310 314 328 335 355 368 373 392 400 419 437 449 480 491 499 538 554 561 680 714 891 962 974 981 997 1007 1054 1140 1146 1246 1332 1349 1364 1366 1414 1424 1437 1447 1506 1744 1942 2731 2919 2921 2930 2942 2976 2998 3015 3021", "structure_Å": "Ru1 0.00 0.00 0.90; C2 -2.50 -1.86 1.33; H3 -1.75 -2.42 1.91; C4 -3.71 -1.53 2.08; C5 -4.12 -2.59 3.09; H6 -3.99 -2.21 4.12; H7 -5.17 -2.90 2.98; H8 -3.50 -3.50 2.98; C9 -4.46 -0.31 2.07; C10 -4.03 0.97 1.49; H11 -4.39 1.85 2.05; H12 -2.92 1.10 1.37; C13 -5.69 -0.22 2.95; H14 -6.28 0.68 2.70; H15 -5.40 -0.14 4.01; H16 -6.36 -1.09 2.84; C17 1.67 -0.93 1.61; O18 2.08 -1.56 2.53; C19 -0.73 -0.15 2.62; O20 -1.16 -0.17 3.70; C21 -0.18 1.97 1.08; O22 -0.74 2.94 1.60; Ru(s) 0.58 -1.36 -1.49; Ru(s) -0.72 1.04 -1.53; Ru(s) -2.02 -1.21 -0.58; Ru(s) 2.63 -0.28 -0.09; Ru(s) 1.36 2.16 -0.15; Ru(s) -3.22 -3.42 0.01; Ru(s) -4.65 -1.12 0.00; Ru(s) -3.34 1.17 -0.73; Ru(s) -5.79 1.36 0.01; Ru(s) -0.02 4.46 -0.10"}}, "notes": ["Whatever has over nine atoms other than H is in a wider cell than the rest. Each energy is taken against its own cell's clean slab."], "run_times": ["a search for a fragment's poses with the learned potential PET-MAD (122 atoms): 1,378 s on 16 vCPUs (AMD EPYC).", "a search for a step's saddles with the learned potential PET-MAD (122 atoms): 1,580 s on 16 vCPUs (AMD EPYC).", "rev-vdW-DF2 search for a saddle and its ends in our DFT code, with the learned potential PET-MAD choosing the steps, 2 runs (122 atoms): 1,404 to 6,272 s each on 16 vCPUs (AMD EPYC).", "rev-vdW-DF2 relaxation of a slab in our DFT code (100 atoms): 60 s on 16 vCPUs (AMD EPYC).", "rev-vdW-DF2 single point on a slab in our DFT code, with a search for lower electronic states, 3 runs (100 to 122 atoms): 44 to 2,106 s each on 16 vCPUs (AMD EPYC, Intel Xeon).", "r²SCAN+rVV10 single point on a slab in our DFT code, with a search for lower electronic states, 2 runs (100 to 122 atoms): 226 to 312 s each on 16 vCPUs (AMD EPYC).", "optB88-vdW single point on a slab in our DFT code, with a search for lower electronic states, 2 runs (100 to 122 atoms): 54 to 193 s each on 16 vCPUs (AMD EPYC, Intel Xeon).", "RPBE single point on a slab in our DFT code, with a search for lower electronic states, 2 runs (100 to 122 atoms): 59 to 97 s each on 16 vCPUs (AMD EPYC, Intel Xeon).", "searches for saddles and their ends with a learned potential, and not DFT (122 atoms): 27 s on one shared H100.", "rev-vdW-DF2 force constants of an adsorbate by finite differences in our DFT code, 4 runs (122 atoms): 1,282 to 4,628 s each on 16 vCPUs (AMD EPYC, Intel Xeon)."]}